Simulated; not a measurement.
{"formula": "K2PbNiO4", "space_group": "C2", "property": "magnetic ground state among collinear orders", "method": {"name": "r²SCAN+U (U = 2.4 eV on Ni)", "program": "dft", "known_error": "On oxides and halides with a U in our tests, it told rightly whether a magnet has a net moment or is an antiferromagnet in 158 of 184, missed measured ordered moments by 0.3 μB on average, and gave an order to 10 of 11 that really have none. Its competing phases and elements may have used any of our builds. Put on one zero, their energies agreed within 0.13 meV per atom in nine of ten, but about one magnetic run in fifty ended in another state."}, "notes": ["The moments are spins alone, and a site's is that within a sphere whose radius is about 0.4 of its atom's shortest bond.", "A label such as O1 counts that element's sites, in the structure's order.", "The values with spin–orbit coupling rest on a further run, with no atom moved and the spins started along c. All the others leave it out.", "In our tests on oxides of divalent Mn or Ni, the gap in r²SCAN with a U was mostly too narrow, by up to 1.8 eV."], "caution": "Some of these results are doubtful; see the notes after them.", "structure": {"cell": {"a": 7.869, "b": 7.39, "c": 5.966, "beta": 130.95}, "sites": [["K", "2a", 0, 0, 0], ["K", "2b", 0, 0.2366, 0.5], ["Pb", "2a", 0, 0.5167, 0], ["Ni", "2b", 0, 0.7631, 0.5], ["O", "4c", 0.163, 0.6898, 0.9111], ["O", "4c", 0.2435, 0.9089, 0.5827]], "relaxed_in": "r²SCAN+U (U = 2.4 eV on Ni)", "starting_structure": "a calculated one from the Alexandria database"}, "values": {"magnetic_order": "ferromagnetic", "kind_of_order_is_decided_in_this_method": true, "net_moment_μB_per_formula_unit": 2.0, "magnetisation_T": 0.18, "site_moments_μB": {"Ni": 1.63, "O1": 0.03, "O2": 0.07}, "with_spin_orbit": {"sizes_of_spin_moments_μB": {"Ni": 1.62}, "net_spin_moment_μB_per_formula_unit": 2.0}, "without_it_on_the_same_k_points": {"sizes_of_spin_moments_μB": {"Ni": 1.63}, "net_spin_moment_μB_per_formula_unit": 2.0}, "list_of_orders": [{"order": "parallel spins", "energy_meV_per_magnetic_atom": 0}, {"order": "spins opposed in half of the Ni–Ni pairs at 5.40 Å, half at 5.83 Å and all at 5.97 Å", "energy_meV_per_magnetic_atom": 1.3}, {"order": "spins opposed in none of the Ni–Ni pairs at 5.40 Å, all at 5.83 Å and all at 5.97 Å", "energy_meV_per_magnetic_atom": 1.5}, {"order": "spins opposed in half of the Ni–Ni pairs at 5.40 Å, half at 5.83 Å and none at 5.97 Å", "energy_meV_per_magnetic_atom": 1.6}, {"order": "spins opposed in all of the Ni–Ni pairs at 5.40 Å, none at 5.83 Å and all at 5.97 Å", "energy_meV_per_magnetic_atom": 2.1}]}, "ground_state": {"method": "r²SCAN+U", "program": "dft", "energy_above_hull_meV_per_atom": 97}, "notes_on_the_results": {"notes": ["By their coarse meshes of k-points, the list's energies can be several meV off.", "This is the lowest state found from eight collinear starts. The list's distances and energies, per Ni, are from rougher runs with fewer k-points, on the structure relaxed from parallel spins. With the full k-points, and relaxed only where that promised a gain, the best other state lies 1.3 meV per Ni higher. The list leaves out further states, from +2.4 up.", "The electrons with a U may settle in several states, and this is the lowest that a search found in this cell."]}}